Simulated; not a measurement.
{"formula": "Eu2FeH6", "space_group": "Fm-3m", "property": "refractive index and optical absorption", "method": {"name": "r²SCAN by independent particles, moved to HSE06's gap, without excitons, local fields, phonons or spin–orbit coupling", "program": "dft"}, "notes": ["The remaining notes are on the crystal's structure and ground state.", "r²SCAN can make the volume of a compound of divalent Eu 5% too small.", "r²SCAN puts europium's filled 4f states too high, so the real gap may be much wider than r²SCAN's.", "r²SCAN can choose the wrong magnetic order, or give one to a crystal that really has none."], "caution": "Some of these results are doubtful; see the notes after them.", "values": {"refractive_index_at_589_nm": null, "onset_of_direct_absorption_at_1_per_μm_eV": null}, "structure": {"cell": {"a": 7.264}, "sites": [["Eu", "8c", 0.25, 0.25, 0.25], ["Fe", "4a", 0, 0, 0], ["H", "24e", 0.2225, 0, 0]], "relaxed_in": "r²SCAN", "starting_structure": "a calculated one from the Materials Project"}, "ground_state": {"method": "r²SCAN", "program": "dft", "energy_above_hull_meV_per_atom": 0, "magnetic_order": "ferromagnetic"}, "notes_on_the_results": {"notes": ["The unshifted direct gap is under 0.15 eV. The dipoles grow as one over that gap, and a shift doesn't shrink them, so the absorption near the edge can be far too high. So none of the figures in these notes is given as a value.", "Optical spectrum by independent particles, in the DFT code with r²SCAN, without excitons, local fields, phonons or spin–orbit coupling. Every transition is moved up by 2.06 eV, which makes the least direct gap 2.19 eV, as in HSE06. The band gap in HSE06 is 2.17 eV, and without phonons nothing is absorbed between the two.", "The transition across r²SCAN's least direct gap, at X, is weak: its Kane energy 2|p|²/m is 0.02 eV, as a mean over polarisations. That is summed over the 5 transitions within about 0.03 eV of the lowest. No transition at that point up to 3.0 eV higher has a mean Kane energy of 1 eV. But absorption is strong just above that gap, from transitions at other k-points, so this one doesn't describe the edge, which is given no Kane energy.", "Averaged over polarisations, absorption reaches 1 per μm (10⁴ cm⁻¹) at 2.19 eV, which is 0.03 eV above the band gap of 2.17 eV, and 10 per μm at 2.23 eV. At 589 nm (2.10 eV) there is none.", "Up to 9 eV, the mean ε₂ has peaks of 11 at 2.4 eV and 8.2 at 7.9 eV.", "With the ions held, the mean permittivity is 6.29 in the static limit, for a long-wave index of 2.51. At 589 nm the refractive index is 3.36. The index doesn't rise from 656 nm to 486, where it is 2.97 and 2.31, so it has no Abbe number.", "Sunlight (AM1.5G) offers 11.2 mA/cm² above the band gap of 2.17 eV, of which a film 500 nm thick on a mirror, with no reflection at its front, absorbs 10.7. With only the radiative loss of a perfect absorber with that gap, the film's efficiency would be 18.4%.", "The shift exceeds the gap that it corrects, so the strength of the absorption near the edge is uncertain. In a magnet one shift for all transitions is crude, and those within an ion's own shell, which colour many such crystals, are missing. r²SCAN misplaces the f levels of Eu, so the transitions from or to them are unreliable."], "on_the_method": {"known_error": "Our tests don't cover a spectrum that fails its checks."}}, "run_times": {"this_property": ["HSE06 single point (9 atoms, 4×4×4 k-mesh, spin-polarised): 10 s on 16 vCPUs (AMD EPYC).", "r²SCAN single point with independent-particle optics, 2 runs (9 atoms, 8×8×8 k-mesh, spin-polarised): 20 s (1 k-point for the optics, 40 empty bands) and 99 s (53 empty bands) on 4 vCPUs (AMD EPYC).", "Together these used 11 vCPU-minutes."]}}